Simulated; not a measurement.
{"formula": "BaMg2(PO4)2", "space_group": "R-3", "property": "spin–orbit splittings at the band edges", "method": {"name": "r²SCAN with spin–orbit coupling", "program": "dft", "known_error": "In our tests on 11 semiconductors with no atom heavier than tellurium, r²SCAN's split-off energies were typically 5% under the measured ones (in Carrier and Wei, arXiv:cond-mat/0403409), while its gaps are usually too narrow, and its spin splittings have had only one test against measurement (Sakano et al., arXiv:1205.3005)."}, "notes": ["The bands, and so the gap, were made self-consistent with spin–orbit coupling, with no atom moved.", "The crystal has an inversion, which with time reversal keeps every level twofold, so no band's spins are split.", "The remaining notes are on the crystal's structure and ground state.", "The gap in r²SCAN is typically 20 to 30% too narrow, by our tests."], "structure": {"cell": {"a": 4.85, "c": 23.14}, "sites": [["Ba", "3a", 0, 0, 0], ["Mg", "6c", 0, 0, 0.1704], ["P", "6c", 0, 0, 0.4267], ["O", "6c", 0, 0, 0.3613], ["O", "18f", 0.0117, 0.3087, 0.551]], "relaxed_in": "r²SCAN", "starting_structure": "a calculated one from the Open Quantum Materials Database"}, "values": {"r²SCAN_gap_without_the_coupling_eV": 6.41, "r²SCAN_gap_with_the_coupling_eV": 6.39, "valence_top_at": "Γ", "conduction_bottom_at": "Γ", "valence_spin_splitting_meV": 0, "valence_spin_splitting_coefficient_α_eV_Å": 0, "conduction_spin_splitting_meV": 0, "conduction_spin_splitting_coefficient_α_eV_Å": 0}, "ground_state": {"method": "r²SCAN", "program": "dft", "energy_above_hull_meV_per_atom": 0, "magnetic_order": "none"}, "notes_on_the_results": {"notes": ["Without the coupling, neither edge is a threefold level that lies clear of the other bands, so no split-off energy is given."]}, "run_times": {"this_property": ["r²SCAN+SOC single point with band energies (13 atoms, 64 k-points, with a search for the band edges over many further k-points): 10 s on 16 vCPUs (AMD EPYC)."]}}